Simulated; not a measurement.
{"formula": "Zr3FeIr2", "space_group": "Cmmm", "property": "electric field gradients and quadrupole couplings", "method": {"name": "r²SCAN", "program": "dft", "known_error": "These runs use the DFT code's usual PAW data, as the ground state did."}, "notes": ["The gradients are for atoms at rest. Vzz is the tensor's principal value of largest size. A coupling is the size of eQVzz/h, for the isotope's tabulated quadrupole moment Q (Stone, IAEA, INDC(NDS)-0833, 2021). A site's number counts its element's sites in the structure's order.", "Spin–orbit coupling is left out, which can move the gradients at and beside Ir. In our tests it moved some heavy elements' by next to nothing, and Bi's in Bi₂Se₃ by over half.", "The gradients are those of the magnetic state, whose order, uneven filling of the orbitals or slight distortion can give a site a gradient or an asymmetry that the structure's symmetry forbids. Where it makes a site's atoms differ, the largest is given. An NQR line leaves out the hyperfine field of that order, which would split it.", "The remaining notes are on the crystal's structure and ground state.", "r²SCAN puts the magnetic metals Cr, Fe and Co too low in energy beside many of their compounds, so one that has been made can seem unstable, most of all where that element is among its competing phases.", "r²SCAN can give a metal moments that are too large, or that the real one lacks, and can choose the wrong order."], "caution": "Some of these results are doubtful; see the notes after them.", "values": {"sites": {"Zr1": {"Vzz_1e21_V_per_m2": 0.62, "asymmetry": 0.08, "isotope": "91Zr", "quadrupole_coupling_size_MHz": 2.62, "highest_NQR_line_MHz": 0.785}, "Zr2": {"Vzz_1e21_V_per_m2": -1.09, "asymmetry": 0.69, "isotope": "91Zr", "quadrupole_coupling_size_MHz": 4.63, "highest_NQR_line_MHz": 1.29}, "Fe": {"Vzz_1e21_V_per_m2": 0.85, "asymmetry": 0.04}, "Ir1": {"Vzz_1e21_V_per_m2": 16.8, "asymmetry": 0.19, "Vzz_axis": "along c", "isotope": "191Ir", "quadrupole_coupling_size_MHz": 332, "highest_NQR_line_MHz": 167}, "Ir2": {"Vzz_1e21_V_per_m2": -1.19, "asymmetry": 0.11, "Vzz_axis": "along b", "isotope": "191Ir", "quadrupole_coupling_size_MHz": 23.4, "highest_NQR_line_MHz": 11.7}, "Ir3": {"Vzz_1e21_V_per_m2": -14.1, "asymmetry": 0.08, "Vzz_axis": "along c", "isotope": "191Ir", "quadrupole_coupling_size_MHz": 277, "highest_NQR_line_MHz": 139}}}, "structure": {"cell": {"a": 4.619, "b": 13.871, "c": 6.531}, "sites": [["Zr", "4k", 0, 0, 0.247], ["Zr", "8n", 0, 0.331, 0.2445], ["Fe", "4i", 0, 0.1649, 0], ["Ir", "2b", 0.5, 0, 0], ["Ir", "2c", 0.5, 0, 0.5], ["Ir", "4j", 0, 0.1646, 0.5]], "relaxed_in": "r²SCAN", "starting_structure": "a calculated one from the Alexandria database"}, "ground_state": {"method": "r²SCAN", "program": "dft", "energy_above_hull_meV_per_atom": 78, "magnetic_order": "ferromagnetic", "kind_of_order_is_decided_in_this_method": false}, "notes_on_the_results": {"notes": ["At Ir2, a coarser mesh of k-points changes the gradient by 5%.", "By Löwdin's projections in the DFT code, Ir1's d orbitals hold 7.96 electrons, and dxy + dx²−y² − (dxz + dyz)/2 − dz² is −0.05, with z along the axis of Vzz; Ir2's d orbitals hold 8.08 electrons, and dxy + dx²−y² − (dxz + dyz)/2 − dz² is 0.00, with z along the axis of Vzz; Ir3's d orbitals hold 8.03 electrons, and dxy + dx²−y² − (dxz + dyz)/2 − dz² is +0.04, with z along the axis of Vzz. These counts move charge from anions to cations, so they compare only between sites with like neighbours, and to about 0.03 electron. A positive imbalance makes Vzz more positive, but uneven p orbitals, which aren't counted, often outweigh it.", "The gradient at Ir1, Ir2 and Ir3 is less sure than the known error says.", "At Zr1, Zr2 and Fe, a coarser mesh of k-points may change the gradient by up to a quarter, or by 0.04 × 10²¹ V/m² where it is small.", "The remaining notes are on the crystal's structure and ground state.", "The magnetic order is undecided, since the lowest states are too close to rank with confidence."]}, "run_times": {"this_property": ["r²SCAN single point with electric field gradients (12 atoms, 900 k-points, spin-polarised): 2.6 min on 16 vCPUs (Intel Xeon).", "r²SCAN single point with electric field gradients on a coarser k-mesh as a check (12 atoms, 432 k-points, spin-polarised): 5.9 min on 4 vCPUs (Intel Xeon).", "r²SCAN single point (12 atoms, 432 k-points, spin-polarised): 49 s on 16 vCPUs (Intel Xeon).", "Together these used 79 vCPU-minutes."]}}